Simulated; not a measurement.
{"formula": "SrAg6Au6", "space_group": "Immm", "property": "relaxed structure and formation energy", "method": {"name": "r²SCAN", "program": "dft", "known_error": "On alloys and other crystals with few anions or none in our tests, it missed measured formation enthalpies by 0.05 eV per atom and volumes by 1.5% on average. Its competing phases and elements may have used any of our builds. Put on one zero, their energies agreed within 0.13 meV per atom in nine of ten, but about one magnetic run in fifty ended in another state."}, "notes": ["A learned potential took the relaxation's first steps, and DFT finished it. No distortion of lower symmetry was looked for, except any that an order of spins or orbitals brings, so the crystal may be unstable against one.", "The values with spin–orbit coupling rest on a further run, with no atom moved. All the others leave it out.", "The hull is built from a list of measured and predicted phases of these elements, in the same method. Most of those were relaxed by a learned potential and then loosely by DFT, which in a few left the potential's cell as it was.", "In our tests the cohesive energies of 22 transition metals missed by 0.4 eV per atom on average, and a compound carries its elements' errors in proportion.", "The states at the Fermi level are averaged over about 0.1 eV.", "A label such as Ag1 counts that element's sites, in the structure's order.", "The formation energy is relative to fcc Sr (ferromagnetic in r²SCAN, unlike the real metal; the moments lower that metal by about 8 meV per Sr atom), fcc Ag and fcc Au.", "Our list of phases has no other structure of this formula, so none was compared."], "values": {"formation_energy_eV_per_atom": -0.215, "energy_above_hull_meV_per_atom": 31, "cohesive_energy_eV_per_atom": 3.26, "band_gap_eV": 0.0, "states_at_fermi_level_per_eV_per_atom": 0.27, "unenhanced_sommerfeld_coefficient_mJ_per_K2_per_mol_of_atoms": 0.63, "density_g_per_cm3": 12.62, "volume_Å3_per_atom": 19.4, "magnetic_order": "none", "formation_energy_with_spin_orbit_eV_per_atom": -0.222, "band_gap_with_spin_orbit_eV": 0.0, "states_at_fermi_level_with_spin_orbit_per_eV_per_atom": 0.26, "dimensions_of_bonding": 3, "is_polar": false, "nearest_neighbours_Å": {"Au–Au": 2.76, "Ag–Ag": 2.77, "Ag–Au": 2.78, "Sr–Ag": 3.39}, "neighbours": {"Sr": "8 Ag (2 at 3.39, 2 at 3.40 and 4 at 3.48 Å) and 12 Au (4 at 3.45 and 8 at 3.65 Å)", "Ag1": "7 Ag (1 at 2.77, 2 at 3.04 and 4 at 3.38 Å), 6 Au (4 at 2.94 and 2 at 3.05 Å) and 1 Sr at 3.39 Å", "Ag2": "6 Au (4 at 2.78 and 2 at 2.96 Å), 4 Ag (2 at 3.00 and 2 at 3.04 Å) and 2 Sr at 3.48 Å [distorted icosahedron]", "Ag3": "7 Ag (1 at 2.77, 2 at 3.00 and 4 at 3.38 Å), 6 Au (4 at 2.94 and 2 at 3.06 Å) and 1 Sr at 3.40 Å", "Au1": "4 Au at 2.78 Å, 6 Ag (2 at 2.96, 2 at 3.05 and 2 at 3.06 Å) and 2 Sr at 3.45 Å [distorted icosahedron]", "Au2": "4 Au (2 at 2.76 and 2 at 2.78 Å), 6 Ag (2 at 2.78 and 4 at 2.94 Å) and 2 Sr at 3.65 Å [icosahedron]"}, "lowest_mixture_of_other_formulas": [{"formula": "Ag3Au", "space_group": "Pm-3m", "share_of_atoms": 0.615, "formation_energy_eV_per_atom": -0.059, "structure_is_from": "the Materials Project"}, {"formula": "SrAu5", "space_group": "P6/mmm", "share_of_atoms": 0.308, "formation_energy_eV_per_atom": -0.482, "structure_is_from": "the Materials Project"}, {"formula": "SrAu2", "space_group": "Imma", "share_of_atoms": 0.077, "formation_energy_eV_per_atom": -0.793, "structure_is_from": "the Materials Project"}], "energy_above_that_mixture_meV_per_atom": 31}, "structure": {"cell": {"a": 5.512, "b": 9.554, "c": 9.58}, "sites": [["Sr", "2a", 0, 0, 0], ["Ag", "4g", 0, 0.3549, 0], ["Ag", "4h", 0, 0.2782, 0.5], ["Ag", "4i", 0, 0, 0.3553], ["Au", "4j", 0.5, 0, 0.2163], ["Au", "8k", 0.25, 0.25, 0.25]], "relaxed_in": "r²SCAN", "before_relaxation": {"source": "a calculated one from the Alexandria database", "space_group": "Immm", "cell": {"a": 5.5, "b": 9.708, "c": 9.764}, "sites": [["Sr", "2a", 0, 0, 0], ["Ag", "4g", 0, 0.3554, 0], ["Ag", "4h", 0, 0.2801, 0.5], ["Ag", "4i", 0, 0, 0.3561], ["Au", "4j", 0.5, 0, 0.2161], ["Au", "8k", 0.25, 0.25, 0.25]]}}, "notes_on_the_results": {"notes": ["No lower state came from starting with parallel spins."]}, "run_times": {"relaxation_and_ground_state": ["The learned potential PET-MAD, first guess at the structure, which DFT may not use (13 atoms): 15 s on 4 vCPUs (Intel Xeon).", "r²SCAN single point, 4 runs (13 atoms): from 18 s (32 k-points, spin-polarised) to 30 s (144 k-points, spin-polarised, light settings) on 4 vCPUs (AMD EPYC), summing to 90 s.", "r²SCAN single point (13 atoms, 360 k-points): 12 s on 16 vCPUs (AMD EPYC).", "r²SCAN relaxation, 2 runs (13 atoms, 4 steps): 8 s (160 k-points) and 14 s (360 k-points) on 16 vCPUs (AMD EPYC).", "r²SCAN single point with band energies (13 atoms, 160 k-points, bands at 145 k-points): 24 s on 16 vCPUs (AMD EPYC).", "r²SCAN single point with density of states (13 atoms, 81 k-points, 648-point k-mesh for the density of states): 13 s on 16 vCPUs (AMD EPYC).", "r²SCAN+SOC single point with density of states (13 atoms, 81 k-points, 648-point k-mesh for the density of states): 44 s on 16 vCPUs (AMD EPYC).", "Together these used 38 vCPU-minutes."]}}